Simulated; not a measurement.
{"material": "amorphous SiO₂/largely crystalline HfO₂ with an oxide layer of 75% Nb and 25% Li", "family": "dipole layers between amorphous silica and largely crystalline hafnia", "design": {"dopant": "Li", "codopant": "Nb", "share": 75}, "added_cations_1e14_per_cm2": {"Li": 1.81, "Nb": 5.44}, "method": "Learned potentials made this structure. NEP89 quenched the two films, and PET-MAD relaxed them, and then, with every mass set to 25 u, melted the middle of the stack at 5000 K, held it at 3200 K for 4.5 ps, cooled it to 1400 K in 9 ps and then to 100 K, and relaxed it. r²SCAN at 500 eV (PAW, Γ point, dipole correction) then relaxed it for up to 12 steps, towards 0.12 eV/Å. Atoms tagged 0 stayed where the potentials put them, and those tagged 2 moved as one body. The undoped stacks' and crystalline oxides' values were calculated beforehand in the DFT code, with the same PAW files. A threshold shift is the vacuum step of a blank, which is the same stack with a layer of HfO₂, less this stack's.", "check_against_measurements": "This method missed its check: for six elements, differences between mean shifts were 0.32 V off, where 0.25 was allowed and predicting no change gives 0.44. That supports a large change's direction, and not its size. The other quantities are unchecked. No measured shift was compared for Li. No measured shift was compared for Nb.", "limits": "There is no silicon channel, gate metal or fixed charge, and the layer was put at the interface by hand. The potentials have no explicit long-range electrostatics. PET-MAD's energies favour large dipoles more than r²SCAN's do, so it probably exaggerates differences between layers. The slab's free faces can set its gap. The melt's height is fixed by an assumed volume for each oxide, which the added thickness mostly repeats.", "note": "This is one small glass. Its step scatters from glass to glass by 0.6 to 1.2 V, depending on the layer, so only the mean of many is a prediction. A state's shares are as the DFT code divides it among the atoms, and another division would give other shares.", "zero_of_the_shifts": "The blank only adds HfO₂ to HfO₂, which should shift nothing, yet its vacuum step lies 0.26 ± 0.05 V from that of the stack with no layer, for an unknown cause. So the zero of these shifts is unsure by about that much, and those from the blank were mostly more negative than the measured ones.", "threshold_shift_of_all_cells_V": {"mean": -0.38, "standard_error": 0.066, "cells": 128, "mean_from_the_stack_with_no_layer": -0.116}, "r2SCAN": {"vacuum_step_hafnia_less_silica_eV": -1.185, "slab_gap_eV": 3.138, "highest_filled_state_shares": {"Si": 0.0, "O": 0.95, "Hf": 0.04, "Nb": 0.0, "Li": 0.0}, "lowest_empty_state_shares": {"Si": 0.01, "O": 0.32, "Hf": 0.04, "Nb": 0.62, "Li": 0.0}, "threshold_shift_V": -1.12, "largest_force_left_eV_per_angstrom": 0.114, "dopants": {"Li": {"effective_coordination_number": 3.32, "oxygen_bond_angstrom": 1.959, "share_of_its_oxygens_on_Si": 0.14, "share_of_its_oxygens_on_Hf": 0.57}, "Nb": {"effective_coordination_number": 5.12, "oxygen_bond_angstrom": 1.943, "share_of_its_oxygens_on_Si": 0.32, "share_of_its_oxygens_on_Hf": 0.57}}, "Si_O_Si_bridges": 43, "oxygens_on_one_Si": 10, "O_O_bonds": 0}, "structure_from_the_learned_potentials": {"cell_angstrom": [10.5, 10.5, 29.0], "elements": "Si O Si Si Si O O Si O O Si O O O O O Si O Si O O O O Si O Si Si O O O O Si O O O Si Si Si O O O Si Si Si Si O Si O O O O O O Si O O Si O O O O O O O O O Si O O Si O O Hf Hf O O O O Hf O Hf O O O O O O O Hf O O O O Hf Hf O O O Hf Hf O O Hf Hf O O O Hf O O O O O O O Hf Hf O Hf O O O O O O O O Hf O Hf O Hf Hf O O Hf O Hf O Hf O Hf Hf O Nb Nb O O Li O Nb O Nb O O O O O Nb O O O O O Nb Li O O", "tags": "000101000001100001110101011000110100001110110110101011000011010011101011212221211122111211212222122122212211221122212211112211121211211221221111111111111111111111111111", "positions_angstrom": [[4.517, 4.554, 6.087], [3.075, 4.313, 6.78], [4.161, 9.939, 6.104], [6.948, 9.084, 11.476], [8.043, 7.101, 6.17], [4.156, 0.532, 10.164], [4.951, 3.144, 5.431], [3.866, 0.668, 8.585], [1.1, 3.578, 8.447], [8.564, 9.489, 8.536], [5.426, 1.963, 6.448], [10.261, 9.972, 10.514], [9.933, 1.558, 12.073], [9.339, 2.092, 8.175], [1.422, 2.11, 6.34], [8.844, 5.83, 5.573], [1.598, 0.598, 6.92], [0.028, 9.799, 13.159], [3.415, 0.93, 11.544], [7.589, 10.49, 10.858], [9.036, 8.365, 6.232], [0.817, 8.002, 14.976], [6.899, 2.22, 7.013], [9.915, 4.639, 14.602], [2.257, 0.732, 8.399], [5.079, 7.076, 10.68], [8.768, 9.555, 10.114], [7.51, 6.721, 7.667], [4.508, 1.939, 7.801], [8.569, 0.456, 6.278], [2.391, 7.237, 12.985], [1.657, 6.798, 14.365], [5.689, 4.797, 7.194], [2.737, 2.693, 14.18], [2.621, 10.382, 5.885], [6.006, 6.187, 7.966], [9.541, 4.578, 6.289], [8.461, 1.982, 6.794], [3.456, 6.774, 10.641], [5.806, 6.17, 9.565], [8.214, 8.198, 10.871], [9.264, 9.726, 7.068], [2.743, 3.394, 12.732], [4.264, 0.144, 14.443], [1.624, 3.633, 6.894], [1.845, 0.556, 11.533], [0.325, 0.182, 11.862], [5.227, 0.574, 5.633], [5.606, 8.61, 10.703], [0.638, 4.596, 6.03], [1.292, 3.487, 12.033], [5.017, 7.252, 7.245], [0.746, 5.482, 14.177], [3.517, 6.355, 12.247], [9.304, 4.631, 7.922], [4.519, 5.859, 5.096], [5.155, 7.275, 5.619], [0.322, 10.137, 7.113], [6.926, 9.208, 13.07], [10.44, 10.103, 16.777], [6.736, 7.377, 5.235], [9.219, 5.771, 17.772], [4.384, 8.617, 5.198], [4.37, 9.854, 7.744], [10.322, 3.792, 15.965], [9.751, 3.578, 10.414], [10.239, 3.158, 11.922], [8.979, 3.137, 5.772], [3.36, 4.859, 12.77], [10.008, 3.449, 8.807], [3.642, 2.515, 11.714], [9.503, 3.797, 13.228], [3.671, 2.884, 22.384], [2.209, 5.808, 20.07], [8.915, 1.474, 21.898], [3.674, 1.512, 23.858], [1.924, 4.002, 22.082], [3.77, 2.234, 20.129], [0.173, 2.888, 22.379], [7.157, 2.656, 20.276], [5.663, 1.354, 19.859], [2.913, 6.47, 15.357], [5.42, 1.474, 21.898], [3.669, 6.772, 23.829], [7.922, 2.518, 15.858], [0.282, 7.882, 20.236], [0.768, 2.135, 17.597], [1.926, 9.259, 22.07], [5.543, 6.452, 19.671], [5.668, 2.532, 18.093], [7.172, 4.333, 23.902], [0.017, 5.333, 19.929], [3.668, 4.33, 23.904], [0.175, 8.142, 22.35], [5.42, 5.48, 23.468], [8.92, 3.999, 22.087], [6.307, 6.852, 15.23], [3.678, 9.568, 23.888], [8.925, 0.218, 23.476], [0.514, 9.117, 18.692], [5.42, 4.0, 22.092], [0.174, 4.333, 23.897], [7.175, 8.139, 22.354], [3.906, 3.672, 18.343], [0.171, 6.772, 23.822], [5.417, 6.727, 21.876], [4.521, 5.66, 17.831], [8.901, 6.639, 19.692], [5.429, 9.257, 22.073], [1.924, 6.732, 21.872], [5.322, 10.442, 18.415], [7.248, 5.412, 19.848], [7.169, 1.514, 23.859], [0.176, 9.57, 23.888], [0.174, 1.513, 23.849], [8.873, 1.526, 19.743], [3.676, 8.14, 22.352], [7.169, 6.773, 23.83], [6.538, 1.364, 16.602], [3.611, 7.407, 20.037], [0.558, 1.533, 15.163], [2.365, 10.216, 19.217], [8.916, 6.729, 21.873], [7.178, 9.569, 23.893], [1.759, 6.094, 18.117], [1.996, 3.773, 19.13], [9.008, 2.988, 18.254], [1.923, 5.48, 23.461], [8.683, 5.566, 14.984], [7.169, 2.886, 22.385], [0.082, 2.678, 20.29], [7.234, 9.231, 18.483], [8.922, 5.48, 23.463], [2.812, 3.854, 16.588], [7.016, 7.984, 20.222], [5.427, 0.218, 23.477], [1.928, 1.476, 21.896], [0.105, 4.216, 18.231], [8.924, 9.257, 22.071], [1.927, 0.218, 23.474], [7.319, 0.105, 20.034], [1.746, 1.65, 19.604], [3.465, 9.999, 17.574], [6.808, 7.236, 17.908], [9.557, 1.711, 16.404], [3.225, 6.9, 17.131], [3.048, 0.31, 15.561], [8.204, 0.696, 17.768], [7.308, 3.876, 18.726], [4.479, 8.271, 17.269], [7.634, 6.01, 16.565], [6.772, 4.578, 16.956], [10.023, 9.436, 15.044], [4.062, 4.885, 20.065], [3.181, 1.634, 17.67], [8.808, 0.468, 14.945], [9.073, 8.443, 18.491], [6.701, 9.715, 16.415], [2.168, 2.205, 15.991], [5.398, 1.177, 14.975], [4.726, 9.109, 14.643], [8.575, 8.309, 15.19], [2.025, 8.523, 17.392], [4.019, 0.219, 12.856], [6.548, 8.59, 14.881], [8.359, 1.064, 13.224], [5.15, 6.648, 12.284], [10.489, 0.305, 19.587]]}, "structure_after_r2SCAN": {"cell_angstrom": [10.5, 10.5, 29.0], "elements": "Si O Si Si Si O O Si O O Si O O O O O Si O Si O O O O Si O Si Si O O O O Si O O O Si Si Si O O O Si Si Si Si O Si O O O O O O Si O O Si O O O O O O O O O Si O O Si O O Hf Hf O O O O Hf O Hf O O O O O O O Hf O O O O Hf Hf O O O Hf Hf O O Hf Hf O O O Hf O O O O O O O Hf Hf O Hf O O O O O O O O Hf O Hf O Hf Hf O O Hf O Hf O Hf O Hf Hf O Nb Nb O O Li O Nb O Nb O O O O O Nb O O O O O Nb Li O O", "tags": "000101000001100001110101011000110100001110110110101011000011010011101011212221211122111211212222122122212211221122212211112211121211211221221111111111111111111111111111", "positions_angstrom": [[4.517, 4.554, 6.087], [3.075, 4.313, 6.78], [4.161, 9.939, 6.104], [6.978, 9.077, 11.424], [8.043, 7.101, 6.17], [4.182, 0.529, 10.146], [4.951, 3.144, 5.431], [3.866, 0.668, 8.585], [1.1, 3.578, 8.447], [8.564, 9.489, 8.536], [5.426, 1.963, 6.448], [10.325, 9.954, 10.448], [9.95, 1.533, 12.0], [9.339, 2.092, 8.175], [1.422, 2.11, 6.34], [8.844, 5.83, 5.573], [1.598, 0.598, 6.92], [-0.019, 9.762, 13.08], [3.431, 0.945, 11.51], [7.652, 10.484, 10.847], [9.036, 8.365, 6.232], [0.746, 7.949, 14.898], [6.899, 2.22, 7.013], [9.889, 4.612, 14.519], [2.257, 0.732, 8.399], [5.066, 7.113, 10.632], [8.822, 9.541, 10.103], [7.51, 6.721, 7.667], [4.508, 1.939, 7.801], [8.569, 0.456, 6.278], [2.302, 7.252, 12.869], [1.608, 6.777, 14.261], [5.689, 4.797, 7.194], [2.667, 2.697, 14.072], [2.621, 10.382, 5.885], [6.006, 6.187, 7.966], [9.541, 4.578, 6.289], [8.461, 1.982, 6.794], [3.442, 6.846, 10.544], [5.801, 6.16, 9.561], [8.256, 8.189, 10.854], [9.264, 9.726, 7.068], [2.707, 3.413, 12.635], [4.223, 0.098, 14.375], [1.624, 3.633, 6.894], [1.871, 0.545, 11.543], [0.345, 0.162, 11.816], [5.227, 0.574, 5.633], [5.652, 8.621, 10.614], [0.638, 4.596, 6.03], [1.269, 3.492, 11.914], [5.017, 7.252, 7.245], [0.703, 5.458, 14.068], [3.452, 6.394, 12.142], [9.304, 4.631, 7.922], [4.519, 5.859, 5.096], [5.155, 7.275, 5.619], [0.322, 10.137, 7.113], [6.891, 9.186, 13.01], [10.394, 10.053, 16.669], [6.736, 7.377, 5.235], [9.152, 5.687, 17.672], [4.384, 8.617, 5.198], [4.37, 9.854, 7.744], [10.317, 3.75, 15.864], [9.699, 3.58, 10.388], [10.22, 3.138, 11.868], [8.979, 3.137, 5.772], [3.302, 4.889, 12.64], [10.008, 3.449, 8.807], [3.632, 2.536, 11.638], [9.48, 3.744, 13.173], [3.62, 2.786, 22.267], [2.138, 5.721, 19.954], [8.863, 1.375, 21.781], [3.622, 1.414, 23.741], [1.872, 3.904, 21.964], [3.717, 2.156, 20.008], [0.121, 2.789, 22.262], [7.108, 2.57, 20.158], [5.613, 1.272, 19.751], [2.877, 6.442, 15.225], [5.368, 1.375, 21.781], [3.618, 6.673, 23.712], [7.884, 2.466, 15.748], [0.238, 7.8, 20.108], [0.722, 2.07, 17.481], [1.875, 9.16, 21.953], [5.478, 6.369, 19.559], [5.631, 2.475, 18.001], [7.12, 4.234, 23.785], [-0.04, 5.251, 19.825], [3.617, 4.231, 23.787], [0.123, 8.044, 22.233], [5.368, 5.382, 23.35], [8.868, 3.901, 21.97], [6.245, 6.785, 15.123], [3.626, 9.47, 23.771], [8.873, 0.119, 23.358], [0.465, 9.048, 18.574], [5.368, 3.902, 21.975], [0.122, 4.234, 23.78], [7.123, 8.04, 22.237], [3.86, 3.601, 18.229], [0.119, 6.674, 23.705], [5.366, 6.629, 21.759], [4.46, 5.59, 17.714], [8.841, 6.561, 19.572], [5.377, 9.158, 21.956], [1.872, 6.633, 21.754], [5.27, 10.396, 18.274], [7.183, 5.338, 19.721], [7.117, 1.416, 23.742], [0.124, 9.471, 23.771], [0.122, 1.415, 23.732], [8.827, 1.451, 19.631], [3.624, 8.041, 22.234], [7.117, 6.674, 23.713], [6.507, 1.316, 16.521], [3.549, 7.324, 19.922], [0.49, 1.484, 15.033], [2.312, 10.171, 19.074], [8.864, 6.63, 21.755], [7.127, 9.471, 23.776], [1.694, 6.038, 18.003], [1.946, 3.7, 19.013], [8.964, 2.92, 18.135], [1.872, 5.382, 23.343], [8.639, 5.517, 14.894], [7.117, 2.788, 22.268], [0.028, 2.598, 20.177], [7.185, 9.158, 18.376], [8.87, 5.382, 23.346], [2.744, 3.821, 16.487], [6.96, 7.902, 20.1], [5.375, 0.12, 23.36], [1.876, 1.377, 21.779], [0.061, 4.15, 18.11], [8.872, 9.159, 21.954], [1.876, 0.12, 23.357], [7.265, 0.024, 19.918], [1.692, 1.584, 19.503], [3.414, 9.943, 17.442], [6.751, 7.166, 17.788], [9.511, 1.655, 16.292], [3.165, 6.832, 17.02], [2.949, 0.263, 15.419], [8.174, 0.632, 17.657], [7.255, 3.79, 18.616], [4.421, 8.197, 17.188], [7.557, 5.93, 16.459], [6.712, 4.49, 16.833], [9.954, 9.376, 14.953], [4.017, 4.803, 19.948], [3.134, 1.581, 17.516], [8.738, 0.407, 14.847], [9.021, 8.366, 18.37], [6.661, 9.66, 16.316], [2.102, 2.177, 15.879], [5.319, 1.142, 14.947], [4.668, 9.059, 14.57], [8.509, 8.241, 15.097], [1.979, 8.464, 17.266], [4.085, 0.228, 12.782], [6.494, 8.526, 14.799], [8.348, 1.042, 13.118], [5.086, 6.693, 12.234], [10.439, 0.225, 19.476]]}, "run_times": ["melt and quench of 2 cells with the learned potential PET-MAD, 64 runs (168 atoms): 2,368 to 6,025 s each on 4 vCPUs (AMD EPYC, Intel Xeon).", "r²SCAN relaxation, 128 runs (168 atoms): 86 to 1,017 s each on 16 vCPUs (AMD EPYC, Intel Xeon).", "HSE06 single point, 4 runs (168 atoms): 381 to 480 s each on 16 vCPUs (AMD EPYC)."]}